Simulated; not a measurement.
{"formula": "NiAu2Sn4", "space_group": "R-3m", "property": "optical response and colour of a metal", "method": {"name": "r²SCAN", "program": "dft", "known_error": "In our tests on 21 metals, its reflectance near 633 nm missed the measured one by 4 percentage points in the median, but by 19 to 28 in copper, TiN and AuAl₂, and in an earlier test by 38 in VN."}, "notes": ["The spectrum is that of independent particles, without local fields or spin–orbit coupling. The free electrons' damping isn't calculated, but taken as 0.1 eV. The transitions between bands are smeared by 0.1 eV, and their lifetimes, which would smooth peaks and dips, are left out.", "A reflectance is a flat surface's at normal incidence, and the colour is that of its mirror reflection in daylight. They and ε are means over polarisations. The film is free-standing and has that mean ε, and the sunlight is AM1.5G. The sphere is far smaller than the wavelength, and a value for a range is a mean over photon energy. The dip is the lowest clear local minimum from 390 to 750 nm, and its place is only rough.", "r²SCAN puts the filled d bands of Au too high, so any transitions from them begin too low, in a true metal by some tenths of an eV.", "The lowest plasmon is taken as the first energy at which ε₁ rises through zero with an ε₂ under 2, or under 5 if that zero is sharp. The strongest peak of energy loss can lie far higher. Over 8 eV ε₁ often grazes zero, so the plasmon can be many eV wide, and another zero could have counted. Its energy hasn't been tested against measurement.", "The remaining notes are on the crystal's structure and ground state.", "r²SCAN puts grey tin, the reference for Sn, about 0.1 eV per atom too far below white tin, the metal (against the real difference in Mehl et al., arXiv:2010.07168). So a metal's formation energy can be about 0.1 eV too high for each Sn atom, as our fit to measured intermetallics also finds, with a wide scatter. That changes its energy above the hull only where elemental Sn is a competing phase."], "values": {"unscreened_plasma_energy_of_free_electrons_eV": 5.9, "least_unscreened_plasma_energy_over_polarisations_eV": 5.25, "polarisation_of_plasmon_and_onset": "across c", "lowest_plasmon_eV": 13.88, "interband_onset_eV": null, "reflectance_percent": {"450 nm": 69, "550 nm": 68, "633 nm": 66, "650 nm": 66}, "permittivity_at_633_nm": {"ε1": -7.7, "ε2": 28}, "dip_in_reflectance": {"wavelength_nm": 650, "reflectance_percent": 66}, "interband_ε2": {"0.5 eV": 83, "0.75 eV": 70, "1 eV": 50, "1.25 eV": 33, "1.5 eV": 28, "2 eV": 28, "3 eV": 13, "5 eV": 4.8}, "plasmonic_quality_−ε1/ε2_at_633_nm": 0.28, "colour_CIELAB": {"L*": 86, "a*": -1, "b*": -1, "C*": 1}, "sunlight_absorbed_by_an_opaque_piece_percent": 28, "daylight_through_a_10_nm_film_percent": 15, "width_of_hyperbolic_range_eV": 0.0, "absorption_of_a_small_sphere_in_water_um2_per_um3": {"400 to 700 nm": 11, "700 to 1350 nm": 3.5}, "mean_interband_ε2_from_800_to_2500_nm": 51}, "structure": {"cell": {"a": 4.374, "c": 27.853}, "sites": [["Ni", "3a", 0, 0, 0], ["Au", "6c", 0, 0, 0.0928], ["Sn", "6c", 0, 0, 0.2003], ["Sn", "6c", 0, 0, 0.3697]], "relaxed_in": "r²SCAN", "starting_structure": "a calculated one from the Alexandria database"}, "ground_state": {"method": "r²SCAN", "program": "dft", "energy_above_hull_meV_per_atom": 61, "magnetic_order": "none"}, "notes_on_the_results": {"notes": ["The free electrons' plasma energy is 5.90 eV (6.2 across c and 5.3 along c). The plasmon is given for light polarised across c, where the crystal conducts best. With the transitions between bands, the lowest plasmon lies at 13.88 eV, where that polarisation's ε₁ rises through zero and ε₂, with the free electrons' part, is 0.82.", "For light polarised across c, the ε₂ of the transitions between bands is already over 1 at 0.3 eV, the lowest energy that is looked at, so no onset is given. A clear window, in which it stays under 1 just above the plasmon, is looked for only where the plasmon lies under 5 eV.", "At 633 nm, by axis, ε is −13 + 24i across c and 3.4 + 34i along c. Depending on the polarisation, it reflects 68% across c and 60% along c, a contrast of 8 points.", "The absorption of a small sphere of it in water has no strong, clear peak between 0.5 and 5 eV, but rises to 108 μm² per μm³ by 5 eV. The sphere's plasmon needs ε₁ near −3.5 and a small ε₂.", "From 1.72 eV to 2.06 eV, ε₁ is negative for one polarisation and positive for another. But to count as hyperbolic it has to be larger in size than ε₂ in both, and no such range is 0.05 eV wide. Within that stretch it comes nearest at 1.92 eV, where ε is −13 + 24i across c and 3.7 + 32i along c.", "The remaining notes are on the crystal's structure and ground state.", "The crystal's relaxation began in space group C2/m with 7 atoms in the primitive cell, and ended within 0.03 Å of the higher symmetry of space group R-3m.", "Another structure of this formula, one from Alexandria in space group C2/m, lies 53 meV per atom below the crystal."]}, "run_times": {"this_property": ["r²SCAN single point with independent-particle optics (7 atoms, 400 k-points, 200-point k-mesh for the optics, 107 bands, k·p interpolation between the k-points): 1.9 min on 4 vCPUs (AMD EPYC)."]}}